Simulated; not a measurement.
{"formula": "Pd3AgHg2", "space_group": "Cmmm", "property": "relaxed structure and formation energy", "method": {"name": "r²SCAN", "program": "our DFT code", "known_error": "On alloys and other crystals with few anions or none in our tests, it missed measured formation enthalpies by 0.05 eV per atom and volumes by 1.5% on average. Its competing phases and elements may have used any of our builds. Put on one zero, their energies agreed within 0.13 meV per atom in nine of ten, but about one magnetic run in fifty ended in another state."}, "notes": ["A learned potential took the relaxation's first steps, and DFT finished it. No distortion of lower symmetry was looked for, except any that an order of spins or orbitals brings, so the crystal may be unstable against one.", "The values with spin–orbit coupling rest on a further run, with no atom moved. All the others leave it out. In our tests on six compounds, our DFT code and VASP differed by 0.01 eV per atom on average in the coupling's effect on the formation energy.", "The hull is built from a list of measured and predicted phases of these elements, in the same method. Most of those were relaxed by a learned potential and then loosely by DFT, which in a few left the potential's cell as it was.", "In our tests the cohesive energies of 22 transition metals missed by 0.4 eV per atom on average, and a compound carries its elements' errors in proportion.", "The states at the Fermi level are averaged over about 0.1 eV.", "A label such as Pd1 counts that element's sites, in the structure's order."], "caution": "Some of these results are doubtful; see the notes after them.", "structure": {"cell": {"a": 4.286, "b": 12.924, "c": 3.683}, "sites": [["Pd", "2a", 0, 0, 0], ["Pd", "4i", 0, 0.3312, 0], ["Ag", "2c", 0.5, 0, 0.5], ["Hg", "4j", 0, 0.1614, 0.5]], "relaxed_in": "r²SCAN", "before_relaxation": {"source": "a guess, made by putting other elements into another crystal's structure, and relaxing or resizing it with learned potentials", "space_group": "Cmmm", "cell": {"a": 4.318, "b": 12.956, "c": 3.662}, "sites": [["Pd", "2a", 0, 0, 0], ["Pd", "4i", 0, 0.3318, 0], ["Ag", "2c", 0.5, 0, 0.5], ["Hg", "4j", 0, 0.1617, 0.5]]}}, "values": {"formation_energy_eV_per_atom": -0.21, "energy_above_hull_meV_per_atom": 0, "cohesive_energy_eV_per_atom": 2.89, "band_gap_eV": 0.0, "states_at_fermi_level_per_eV_per_atom": 0.23, "unenhanced_sommerfeld_coefficient_mJ_per_K2_per_mol_of_atoms": 0.55, "density_g_per_cm3": 13.48, "volume_Å3_per_atom": 17.0, "magnetic_order": "none", "formation_energy_with_spin_orbit_eV_per_atom": -0.234, "band_gap_with_spin_orbit_eV": 0.0, "states_at_fermi_level_with_spin_orbit_per_eV_per_atom": 0.23, "dimensions_of_bonding": 3, "is_polar": false, "nearest_neighbours_Å": {"Pd–Hg": 2.78, "Pd–Ag": 2.83}, "neighbours": {"Pd1": "4 Hg at 2.78 Å, 4 Ag at 2.83 Å and 4 Pd at 3.06 Å [cuboctahedron]", "Pd2": "6 Hg (4 at 2.83 and 2 at 2.86 Å), 2 Ag at 2.85 Å and 4 Pd (2 at 3.00 and 2 at 3.06 Å) [cuboctahedron]", "Ag": "8 Pd (4 at 2.83 and 4 at 2.85 Å) and 4 Hg at 2.99 Å [cuboctahedron]", "Hg": "8 Pd (2 at 2.78, 4 at 2.83 and 2 at 2.86 Å), 2 Ag at 2.99 Å and 2 Hg at 3.14 Å [cuboctahedron]"}, "shortest_distances_of_other_pairs_Å": {"Ag–Ag": 3.68}, "lowest_mixture_of_other_formulas": [{"formula": "Pd4AgHg3", "space_group": "I4/mmm", "share_of_atoms": 0.667, "formation_energy_eV_per_atom": -0.214, "structure_is_from": "Alexandria"}, {"formula": "Pd2AgHg", "space_group": "Fm-3m", "share_of_atoms": 0.333, "formation_energy_eV_per_atom": -0.189, "structure_is_from": "the Materials Project"}], "energy_above_that_mixture_meV_per_atom": -4}, "notes_on_the_results": {"notes": ["The formation energy is relative to fcc Pd (ferromagnetic in r²SCAN, unlike the real metal; the moments lower that metal by about 10 meV per Pd atom), fcc Ag and solid Hg.", "Learned potentials relaxed some other structures of this formula and put them higher, and DFT didn't calculate them, so one may still be lower.", "The relaxed crystal is itself among the listed phases, one built by analogy with a form of Pd₃AgCd₂.", "No lower state came from starting with parallel spins."]}, "run_times": {"relaxation_and_ground_state": ["The learned potential PET-MAD, first guess at the structure, which DFT may not use (6 atoms): 12 s on 4 vCPUs (Intel Xeon).", "Our DFT code, r²SCAN single point, 5 runs (6 atoms): from 8 s (336 k-points, light settings) to 20 s (336 k-points, spin-polarised, light settings) on 4 vCPUs (Intel Xeon), summing to 68 s.", "Our DFT code, r²SCAN relaxation (6 atoms, 336 k-points, 5 steps): 17 s on 4 vCPUs (Intel Xeon).", "Our DFT code, r²SCAN relaxation (6 atoms, 864 k-points, 4 steps): 6 s on 16 vCPUs (AMD EPYC).", "Our DFT code, r²SCAN single point with band energies (6 atoms, 432 k-points, bands at 358 k-points): 33 s on 16 vCPUs (Intel Xeon).", "Our DFT code, r²SCAN single point with density of states (6 atoms, 192 k-points, 1,536-point k-mesh for the density of states): 22 s on 4 vCPUs (Intel Xeon).", "Our DFT code, r²SCAN+SOC single point with density of states (6 atoms, 192 k-points, 1,536-point k-mesh for the density of states): 31 s on 16 vCPUs (Intel Xeon).", "Together these used 27 vCPU-minutes."]}}